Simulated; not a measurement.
{"formula": "KAuSe2", "space_group": "P4/mbm", "property": "band gap", "method": {"name": "HSE06, without phonons or spin–orbit coupling, but for the values that name the coupling", "program": "dft", "known_error": "In our tests on 150 semiconductors to which it gave 1 to 4 eV, HSE06 missed the measured gap by 0.3 eV on average, and was up to about 1 eV too narrow in ionic ones."}, "notes": ["HSE06's band edges were sought on its k-mesh, at points where the ground state's bands lie at or near their edges, and where its own levels pointed to a narrower gap. So a place that symmetry doesn't fix is usually taken from those bands, and is only rough.", "The change that spin–orbit coupling makes to the gap is from HSE06 made self-consistent with it.", "Coordinates of k are in the reciprocal axes of the conventional cell."], "caution": "The crystal's structure or ground state is in some doubt; see the notes after the results.", "structure": {"cell": {"a": 7.643, "c": 3.679}, "sites": [["K", "2a", 0, 0, 0], ["Au", "2d", 0, 0.5, 0], ["Se", "4h", 0.155, 0.655, 0.5]], "relaxed_in": "r²SCAN+rVV10", "starting_structure": "a measured one from the Crystallography Open Database"}, "values": {"band_gap_eV": 1.59, "gap_type": "indirect", "valence_top_at": "Γ", "conduction_bottom_at": "near k = (0.5, 0.5, 0.22)", "least_direct_gap_eV": 1.9, "least_direct_gap_at": "near k = (0, 0, 0.21)", "band_gap_with_spin_orbit_eV": 1.6, "least_direct_gap_with_spin_orbit_eV": 1.86}, "ground_state": {"method": "r²SCAN+rVV10", "program": "dft", "energy_above_hull_meV_per_atom": 0, "band_gap_eV": 0.96, "band_gap_with_spin_orbit_eV": 0.96, "magnetic_order": "none"}, "notes_on_the_results": {"notes": ["The remaining notes are on the crystal's structure and ground state.", "Learned potentials relaxed some other structures of this formula and put them higher, and DFT didn't calculate them, so one may still be lower."]}, "run_times": {"this_property": ["HSE06 single point with band energies, 2 runs (8 atoms): 18 s (45 k-points, bands at 2 k-points) and 24 s (64 k-points, bands at 3 k-points) on 16 vCPUs (AMD EPYC).", "HSE06+SOC single point with band energies (8 atoms, 45 k-points, bands at 2 k-points): 1.8 min on 16 vCPUs (AMD EPYC).", "Together these used 39 vCPU-minutes."]}}